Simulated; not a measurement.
{"material": "amorphous Al₅₈Si₂₂Sr₂₀ oxide", "nominal_atomic_percent": {"Al": 23.11, "O": 60.16, "Si": 8.76, "Sr": 7.97}, "how_its_cells_were_made": "The learned potential PET-MAD-S 1.6 cooled 6 melts of about 102 atoms (starting temperature 3700 to 4500 K) at 81 to 99 K/ps, with its pressure corrected to DFT's, to 45% of their starting temperature, and then to 300 K in a few ps. VASP, in r²SCAN+rVV10 without spin, then relaxed each glass's atoms and volume at 0 K. Springs kept the hot anions from pairing. So fast a quench leaves more disorder than a real glass has, and the composition may really crystallise or unmix.", "cell": "Number 1 of 6. One cell's values scatter about the glass's.", "atoms_in_the_cell": {"Al": 24, "O": 62, "Si": 9, "Sr": 8}, "structure": {"method": "A learned potential's quench, last relaxed in r²SCAN+rVV10 by our DFT code.", "cubic_cell_side_angstrom": 11.305, "positions_angstrom": {"Al": [[8.6, 7.93, 2.4], [10.35, 8.01, 11.08], [3.57, 5.61, 6.15], [7.8, 3.49, 11.01], [6.31, 0.75, 3.7], [9.22, 4.16, 6.44], [8.46, 2.86, 2.46], [5.86, 8.56, 1.43], [1.08, 10.17, 0.86], [10.78, 3.63, 3.91], [2.39, 7.06, 8.11], [9.29, 1.46, 4.95], [5.48, 8.83, 4.45], [3.71, 7.1, 3.55], [6.46, 0.01, 9.6], [0.11, 6.01, 6.05], [3.75, 11.01, 1.05], [2.56, 9.57, 3.71], [2.0, 4.06, 4.09], [1.11, 7.27, 1.81], [5.59, 7.11, 6.9], [5.67, 8.31, 9.7], [7.82, 6.75, 10.98], [4.15, 2.62, 7.71]], "O": [[1.7, 8.64, 8.33], [2.53, 2.54, 4.81], [9.78, 1.94, 3.26], [2.46, 11.07, 8.8], [0.67, 4.26, 10.23], [4.74, 9.65, 0.74], [1.55, 5.93, 0.8], [7.56, 1.26, 4.88], [0.55, 4.75, 4.87], [4.93, 0.87, 1.62], [6.0, 6.97, 8.61], [8.6, 7.5, 9.6], [6.25, 8.43, 5.97], [9.57, 4.52, 3.02], [0.04, 6.91, 10.18], [5.34, 5.75, 5.8], [3.83, 7.09, 7.16], [10.86, 7.63, 5.61], [4.92, 1.72, 4.15], [7.99, 3.07, 6.98], [5.77, 3.07, 8.28], [3.72, 8.56, 4.65], [8.2, 2.76, 9.51], [3.14, 5.5, 4.28], [7.23, 3.95, 3.2], [0.17, 8.62, 1.06], [4.1, 8.93, 9.33], [9.01, 2.93, 0.81], [0.03, 0.22, 1.18], [0.09, 6.95, 3.17], [0.91, 3.25, 2.91], [4.13, 1.35, 6.55], [3.52, 4.1, 7.04], [7.46, 9.11, 1.82], [10.12, 2.95, 5.48], [5.3, 7.71, 2.95], [9.65, 8.88, 3.46], [7.05, 0.43, 11.19], [2.47, 6.03, 9.55], [7.37, 5.13, 10.79], [9.19, 9.54, 7.87], [7.16, 0.77, 8.17], [10.15, 0.09, 5.49], [2.87, 11.22, 4.6], [4.83, 0.5, 9.61], [6.19, 7.53, 11.25], [8.3, 5.11, 5.3], [9.6, 9.58, 10.52], [9.12, 7.22, 0.83], [7.26, 1.4, 2.26], [3.03, 2.34, 9.04], [2.53, 7.91, 2.57], [7.85, 6.62, 3.19], [2.0, 9.56, 10.84], [2.8, 0.79, 11.26], [0.84, 9.41, 4.22], [6.07, 10.39, 4.05], [1.68, 6.05, 6.84], [6.19, 2.88, 0.24], [10.44, 5.1, 7.18], [2.39, 10.5, 2.12], [6.98, 9.59, 9.41]], "Si": [[8.64, 9.08, 9.27], [3.61, 1.31, 5.02], [8.21, 5.18, 3.69], [3.27, 0.87, 9.72], [7.29, 2.4, 8.27], [6.24, 1.42, 0.91], [11.0, 8.21, 4.08], [2.6, 9.53, 9.37], [1.14, 5.78, 10.54]], "Sr": [[7.69, 10.4, 6.21], [1.16, 3.81, 7.96], [0.68, 0.65, 3.59], [5.08, 5.0, 9.86], [8.99, 10.96, 1.26], [6.12, 3.56, 5.38], [0.05, 9.81, 6.85], [0.19, 2.67, 0.63]]}}, "density": {"method": "The volume that VASP's r²SCAN+rVV10 gave after the learned potential's quench.", "known_error": "It was 4% from the measured density (root mean square) in 45 oxide glasses and dense films.", "g_per_cm3": 2.98}, "thermal_conductivity": {"method": "Calculated by the harmonic theory of Allen and Feldman, in r²SCAN+rVV10 without spin, by our plane-wave PAW DFT code. That relaxed the cell's atoms again at its volume, to 0.003 eV/Å, and found its force constants by perturbation theory, at 500 eV and Γ. They were interpolated to 4×4×4 wavevectors, with the long-ranged forces of the Born charges. A mode's diffusivity sums its couplings to the others by the heat flux, and we gave that sum's delta function a Gaussian's standard deviation of 1.3 meV, which is four spacings of the lower half of the modes. The modes have Bose–Einstein statistics, and the structure is frozen at every temperature. Anharmonicity, the long free paths of sound waves, any electrons' heat and a film's interfaces are left out.", "known_error": "It usually reads low, and it failed its check on films. For about 55 bulk oxide glasses at room temperature, it gave a median 0.8 of the measured value, and 0.65 to 1.1 for eight in ten. About a quarter of those were measured as diffusivities, which we multiplied by our own heat capacities. For 19 oxide and nitride films the median was 0.8 too, but that range was 0.5 to 1.6, and it predicted the changes between one laboratory's films no better than assuming none. In–Zn and In–Ga–Zn oxides read 0.45 to 0.75, and no oxide of Hf or Zr could be checked. Other temperatures are nearly unchecked, and the cold values can be much lower still, as Si₃N₄'s was at 100 K.", "at_300_k_w_per_m_k": 0.802, "along_x_y_and_z_at_300_k_w_per_m_k": [0.776, 0.827, 0.803], "by_temperature_w_per_m_k": {"100 K": 0.394, "150 K": 0.549, "200 K": 0.661, "250 K": 0.742, "300 K": 0.802, "400 K": 0.881, "500 K": 0.928, "600 K": 0.957}}, "dielectric_response": {"method": "Perturbation theory in r²SCAN+rVV10 by our DFT code, on a shifted 2×2×2 mesh, with the ions' part from the harmonic modes at Γ. One soft mode can dominate that part in a cell.", "known_error": "These weren't themselves checked against measurements. In 356 oxide cells both constants were a median 2% above those of a method in VASP, whose static constant erred by about 25% against measured oxides. That one was 1.6 to 1.8 times too high for five of nine films with much La or Zr, and only 0.4 to 0.6 of the four highest measured constants, those of Nb₂O₅, SrTa₂O₆, LaLuO₃ and a bismuth borate.", "electronic_dielectric_constant": 2.52, "static_dielectric_constant": 7.39, "mean_born_charges_e": {"Al": 2.58, "O": -1.74, "Si": 2.98, "Sr": 2.4}}, "run_times": ["r²SCAN+rVV10 relaxation, perturbation theory with a field and Allen–Feldman sums in our DFT code (103 atoms): 445 s on 16 vCPUs (AMD EPYC)."]}